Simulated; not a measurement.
{"formula": "Sr2NbN3", "space_group": "C2/c", "property": "point defect", "of": {"defect": "Ti on Nb's site"}, "method": {"name": "r²SCAN supercell at one k-point, searched from several starting structures in PBEsol, relaxed in VASP, given its energies by single points in our DFT code, corrected for its size, and set against HSE06's band edges", "program": "VASP 6.6.1 for the supercells' structures, with our DFT code for their energies, our DFT code for the band edges and the permittivity, and pydefect 0.10.1 for the correction", "known_error": "Twenty-four acceptors' levels were 0.26 eV from measured ones on average, and mostly too deep; formation energies were 0.5 eV off for Schottky and Frenkel pairs, nearly all in halides, and a like calculation of neutral oxygen vacancies was 0.8 eV off. All those tests but the oxygen vacancies' had VASP's energies for the supercells, and not our DFT code's. The cells weren't relaxed again in our DFT code, which would usually change the energies only slightly. A capture's relaxation and emission peak are more sensitive to that."}, "notes": ["Charges from +3 to −1 were calculated, in a supercell of 72 atoms whose images lie 10.6 Å apart. There, at one mean-value k-point, away from Γ, VASP relaxed 17 defect structures with PBEsol, and then, with r²SCAN, the best at each charge that the defect held. A relaxation stops, often at its first step in the second functional, once it is predicted to gain under 4 meV more in the first or 8 meV in the second, and that gain is counted. One that runs out of steps may have up to 50 meV left. The size correction (after Kumagai and Oba) uses a static permittivity of 13.2 to 16.3 by axis.", "Where Ti has a partly filled d or f shell, its levels are less sure, since r²SCAN misplaces such a shell.", "The remaining notes are on the crystal's structure and ground state.", "The gap in r²SCAN is typically 20 to 30% too narrow, by our tests."], "caution": "Some of these results are doubtful; see the notes after them.", "structure": {"cell": {"a": 6.022, "b": 11.237, "c": 12.567, "beta": 92.53}, "sites": [["Sr", "8f", 0.2301, 0.1157, 0.4227], ["Sr", "8f", 0.2414, 0.2017, 0.8578], ["Nb", "8f", 0.2333, 0.4987, 0.3368], ["N", "4e", 0, 0.5874, 0.25], ["N", "4e", 0, 0.998, 0.25], ["N", "8f", 0.1669, 0.338, 0.3749], ["N", "8f", 0.2097, 0.0929, 0.0406]], "relaxed_in": "r²SCAN", "starting_structure": "a calculated one from the Materials Project"}, "values": {"host_band_gap_eV": 3.36, "stable_charges": null, "transition_levels": [{"charges": "+3/+2", "above_valence_band_eV": null, "below_conduction_band_eV": null}, {"charges": "+2/+1", "above_valence_band_eV": null, "below_conduction_band_eV": null}, {"charges": "+1/0", "above_valence_band_eV": null, "below_conduction_band_eV": null}, {"charges": "0/-1", "above_valence_band_eV": null, "below_conduction_band_eV": null}], "formation_energy_with_fermi_level_at_valence_band_top_eV": {"+3": null, "+2": null, "+1": null, "0": 1.35, "-1": 2.12}, "formation_energy_with_fermi_level_in_mid_gap_eV": 0.44, "growth_for_these_energies": {"favours_the_defect": "most", "chemical_potentials_from_elements_at_0_K_eV": {"Ti": -3.63, "Nb": -3.18}, "in_equilibrium_with": ["N₂ gas at 1000 K and 1 bar", "solid Sr₅NbN₅ from the Materials Project", "solid SrTiN₂ from the Materials Project"]}, "unpaired_electrons": {"+3": null, "+2": null, "+1": 0, "0": 1, "-1": 0}, "capture_of_a_carrier": {"charge_before": 0, "captures": "electron", "zero_phonon_line_eV": 2.59, "relaxation_energy_eV": 0.46, "mean_phonon_energy_meV": 54, "huang_rhys_factor": null, "classical_barrier_to_nonradiative_capture_eV": null, "emission_peak_if_radiative_eV": 2.13, "emission_width_at_300_K_eV": 0.42}}, "ground_state": {"method": "r²SCAN", "program": "our DFT code", "energy_above_hull_meV_per_atom": 0, "magnetic_order": "none"}, "notes_on_the_results": {"notes": ["Aligned by the mean electrostatic potential, HSE06's valence-band top lies 0.47 eV below r²SCAN's, and its conduction-band bottom 0.20 eV above r²SCAN's, whose gap is 2.68 eV with the supercell's settings. Unless it is said below, a deep level stays put while those edges move, so its depth changes by that edge's shift.", "The formation energies and levels are from single points in our DFT code with r²SCAN, at the same k-point, on the structures that VASP relaxed: the perfect cell's and the defect's at charges of +3, +2, +1, 0 and −1, and also as the trapped hole distorts it. The elements' energies are our DFT code's too, as the chemical potentials are. The structures, the spins, the orbitals that decide which states count and the relaxation that follows a capture are VASP's. So are r²SCAN's own gap and band edges above, and the energy by which the perfect crystal traps a carrier, which therefore compares only roughly with the energies here.", "At a charge of −1, it has 4 N at 1.87 to 1.99 Å, where Nb had 4 N at 1.89 to 2.01 Å. At a charge of 0, with one unpaired electron and 46% of the atoms' spin on one N, it has 4 N at 1.85 to 1.97 Å, where Nb had 4 N at 1.89 to 2.01 Å. At a charge of +2, with one unpaired electron and 83% of the atoms' spin on two N, it has 5 N at 1.94 to 2.12 Å, where Nb had 4 N at 1.89 to 2.01 Å, and lies 0.4 Å off the site, and 2 N atoms have moved 1.8 to 2.3 Å off their sites, and two N have formed a bond of 1.33 Å. At a charge of +3, it has 5 N at 1.88 to 2.04 Å, where Nb had 4 N at 1.89 to 2.01 Å, and lies 0.6 Å off the site, and 2 N atoms have moved 1.2 to 1.4 Å off their sites, and two N have formed a bond of 1.27 Å.", "At a charge of 0 the defect can capture an electron from the conduction-band bottom, which frees 2.59 eV. The atoms then move, by 2.3 amu^½ Å in mass-weighted distance, and give 0.46 eV to phonons, so the emission peaks at 2.13 eV. Of that relaxation, 0.19 eV is the correction for the cell's size, mostly for the ions' polarisation beyond it. The motion and its forces are only those within the cell. By the forces that set off that motion, the phonons' mean energy is 54 meV. That makes the band 0.37 eV wide at half its height in the cold, and 0.42 eV at 300 K. The classical barrier to capture and the Huang–Rhys factor are too sensitive to the small forces that were left on the initial structure to be given. Any error in HSE06's gap passes into these energies. Stiff modes rule the phonons' mean energy, so a Huang–Rhys factor made from it would be a lower bound. This isn't the light of a transition within Ti's own d or f shells, which wasn't calculated. The electron is taken from its band's edge, though by this method it first traps itself in this crystal, by perhaps 0.20 eV, which would lower the zero-phonon line by as much. In our tests in GaN, this method's emission peaks were 0.15 to 0.9 eV too low.", "The closed shell at a charge of +1 came out unstable beside a stable open one, from whose structure it wasn't started. So a lower form or spin of it may have been missed, and its energy and levels aren't settled.", "These numbers aren't settled, and are only for information. With the Fermi level at the valence-band top, the formation energy came out at 1.63 eV at a charge of +1.", "N₂ is taken as no richer than at 1000 K and 1 bar, and all else is at 0 K. With the Fermi level near enough to the valence-band top, or less than 1.24 eV below the conduction-band bottom, its energy is below zero, so it would form until it had pushed the Fermi level back.", "Its structure at a charge of +1 isn't described here, and may differ by bonds that are broken or made. This Ti has no valence electron left to give once the defect's charge is −1, so at +3 the further holes are on the host's atoms. Only the nearest neighbours are listed, so longer bonds may be left out. HSE06 often makes so wide a gap too narrow, by a few tenths of an eV or, in the widest, by over 2 eV, so levels may lie further from one edge or both than is given, and one just inside the true gap may be missed. The edges' error also passes into the formation energies of charged states, and of those with a shallow or localised carrier.", "With two or more holes, this defect may have a lower structure than the search found, since the atoms around it can then bond or move in more ways than were tried. So the values that this is likeliest to change aren't given, and the others are for the structures that were found.", "The remaining notes are on the crystal's structure and ground state.", "Learned potentials relaxed some other structures of this formula and put them higher, and DFT didn't calculate them, so one may still be lower."]}, "run_times": {"this_property": ["Our DFT code, r²SCAN single point (24 atoms, 24 k-points): 12 s on 4 vCPUs (AMD EPYC).", "Our DFT code, HSE06 single point with band energies (24 atoms, 24 k-points, bands at 6 k-points): 3.8 min on 16 vCPUs (AMD EPYC).", "Our DFT code, r²SCAN single point with band energies (24 atoms, 50 k-points, bands at 4 k-points): 10 s on 16 vCPUs (AMD EPYC).", "Our DFT code, r²SCAN DFPT Γ-point phonons, permittivity and Born charges with their ground state (24 atoms, 40 k-points, further k-points of its own for the field's response): 2.0 min on 16 vCPUs (AMD EPYC).", "pydefect, finite-size charge corrections, 27 runs: 2 to 5 s each on 4 vCPUs (AMD EPYC), summing to 82 s.", "Our DFT code, r²SCAN single point, 7 runs (72 atoms, 1 k-point): from 23 s to 1.8 min (charged cell) on 4 vCPUs (Intel Xeon), summing to 6.9 min.", "Our DFT code, r²SCAN single point with band energies (24 atoms, 50 k-points, bands at 13 k-points): 33 s on 4 vCPUs (Intel Xeon).", "Its runs, timed or not, include those on the perfect crystal, and any on an element, but not those behind its hull of competing phases."]}}